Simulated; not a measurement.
{"formula": "NaYbP2S6", "space_group": "P-1", "property": "relaxed structure and ground state", "method": {"name": "revPBE", "program": "dft", "in_general": "The crystal is relaxed with density functional theory in a plane-wave PAW code, using revPBE, a GGA functional, with spin. DFT starts from a learned potential's guess (PET-MAD or PET-OMat) where that lies near the starting structure, and from the starting structure too where the guess goes far. A few collinear magnetic orders are tried wherever a moment survives, and the relaxation keeps the starting symmetry unless such an order lowers it. All this is at 0 K, for perfectly ordered crystals, without zero-point energy, spin–orbit coupling, a Hubbard U or long-range dispersion forces.", "caveats": ["The ground state's runs didn't search the filling of the open d or f shell, so a state of lower energy, perhaps with a gap, may have been missed."]}, "notes": ["Yb's 4f electrons are in the valence. Functionals often place such levels poorly, and we haven't tested revPBE on them."], "caution": "Some of these results are doubtful; see the notes after them.", "values": {"volume_Å3_per_atom": 25.13, "density_g_per_cm3": 2.98, "formation_energy_eV_per_atom": -0.75, "band_gap_eV": 0.0, "magnetic_order": "ferromagnetic", "net_spin_moment_μB_per_formula_unit": 0.99, "largest_atomic_spin_moment_μB": 0.5}, "structure": {"cell": {"a": 7.173, "b": 7.438, "c": 9.465, "alpha": 85.37, "beta": 87.42, "gamma": 87.97}, "sites": [["Na", "2i", 0.0279, 0.1113, 0.2036], ["Yb", "2i", 0.4815, 0.6176, 0.2459], ["P", "2i", 0.1502, 0.5364, 0.5244], ["P", "2i", 0.4366, 0.8956, 0.9374], ["S", "2i", 0.1532, 0.537, 0.7397], ["S", "2i", 0.2131, 0.8023, 0.0613], ["S", "2i", 0.1994, 0.7798, 0.4188], ["S", "2i", 0.3279, 0.3426, 0.4495], ["S", "2i", 0.3639, 0.3095, 0.0638], ["S", "2i", 0.3704, 0.0261, 0.7488]], "relaxed_in": "revPBE", "starting_structure": "a measured one from the Crystallography Open Database", "before_relaxation": {"space_group": "P-1", "cell": {"a": 6.824, "b": 7.037, "c": 9.107, "alpha": 87.17, "beta": 87.62, "gamma": 88.3}, "sites": [["Na", "2i", 0.0317, 0.1023, 0.2323], ["Yb", "2i", 0.4727, 0.6186, 0.2441], ["P", "2i", 0.15, 0.536, 0.5269], ["P", "2i", 0.4341, 0.8913, 0.9355], ["S", "2i", 0.153, 0.5268, 0.7489], ["S", "2i", 0.2023, 0.7959, 0.059], ["S", "2i", 0.2029, 0.7916, 0.4293], ["S", "2i", 0.3329, 0.3335, 0.4425], ["S", "2i", 0.3536, 0.3193, 0.0595], ["S", "2i", 0.3762, 0.0191, 0.7402]]}}, "measured": ["Measured at an unlisted temperature: a = 6.824 Å, b = 7.037 Å, c = 9.107 Å, α = 87.17°, β = 87.62° and γ = 88.30° (Goh et al., Journal of Solid State Chemistry 160, 195, 2001; COD 1526108). The relaxed volume is 15.2% larger. In the measured cell, the relaxed fractional coordinates put every atom within 0.27 Å of its measured place."], "notes_on_the_results": {"notes": ["Relaxed NaYbP₂S₆: space group P-1, 20 atoms in the primitive cell, 25.13 Å³ per atom, 2.98 g/cm³", "Neighbours: Na has 6 S at 2.96 to 3.31 Å [1 more S at 3.79 Å]. Yb has 8 S at 2.83 to 3.29 Å. P1 and P2 have 3 S at 2.03 to 2.05 Å and 1 P at 2.27 to 2.32 Å. S1, S3 and S6 have 1 P at 2.03 to 2.04 Å, 1 Yb at 2.83 to 2.90 Å and 1 Na at 2.96 to 3.31 Å. S2 has 1 P at 2.05 Å, 1 Yb at 2.89 Å and 2 Na at 3.00 and 3.12 Å. S4 has 1 P at 2.04 Å and 2 Yb at 2.91 and 3.29 Å. S5 has 1 P at 2.05 Å, 1 Na at 3.06 Å and 2 Yb at 3.10 and 3.14 Å. The shortest Yb–P distance is 3.46 Å and Na–P 3.65 Å.", "DFT ends in this structure both from the starting structure and from a learned potential's guess.", "Formation energy: −0.750 eV per atom, from bcc Na (space group Im-3m), fcc Yb (space group Fm-3m), black P (space group Cmce; measured enthalpies usually start from red P or else from white P, which lies higher) and orthorhombic S₈ (space group Fddd).", "Magnetism: undecided, since the lowest states are too close to rank with confidence. One has opposed spins and no net moment, and the results here are for another, which is ferromagnetic, with a net moment of 0.99 μB per formula unit (μ₀M = 0.046 T). The moments within atomic spheres, whose radii are about 0.4 of each atom's shortest bond and so grow with it, are Yb 0.50, S1 0.04, S2 0.03, S3 0.08, S4 0.04 μB.", "This is the lowest state found from 18 collinear starts. On the structure relaxed from parallel spins, rougher runs with fewer k-points give the states these energies in meV per Yb, by the share of Yb–Yb pairs that are opposed: parallel, 0; none at 5.00 Å, all at 5.10 Å, none at 7.06 Å and none at 7.17 Å, +2.5; none at 5.00 Å, none at 5.10 Å, none at 7.06 Å and all at 7.17 Å, +3.5; none at 5.00 Å, all at 5.10 Å, none at 7.06 Å and all at 7.17 Å, +4.2; all at 5.00 Å, none at 5.10 Å, none at 7.06 Å and all at 7.17 Å, +6.3. With the full k-points, and relaxed only where that promised a gain, the best other state lies 2.4 meV per Yb higher. The list leaves out further states, from +6.1 up.", "Band gap (revPBE): none, so it is a metal. The density of states at the Fermi level, averaged over about 0.1 eV, is 0.98 per eV per atom. Its spin polarisation is 85%, in favour of the minority spin. It is on the verge of being a half-metal, and isn't counted as one: the majority spin has a gap of 2.90 eV, with the Fermi level within 0.05 eV of its lower edge."]}, "run_times": {"this_calculation": ["revPBE single point, 2 runs (20 atoms, 24 k-points, spin-polarised): 2.2 to 2.4 min each on 4 vCPUs (Intel Xeon).", "revPBE single point, 25 runs: from 13 s (20 atoms, 72 k-points, light settings) to 4.0 min (20 atoms, 192 k-points, spin-polarised) on 16 vCPUs, summing to 33 min.", "revPBE relaxation, 3 runs (20 atoms, spin-polarised): from 46 s (36 k-points, 2 steps) to 11 min (90 k-points, 11 steps) on 16 vCPUs, summing to 15 min.", "revPBE single point with band energies, 2 runs (20 atoms, 192 k-points, spin-polarised): 3.0 min (bands at 7 k-points) and 4.5 min (bands at 250 k-points) on 16 vCPUs (Intel Xeon).", "Together these used 15 vCPU-hours."]}}